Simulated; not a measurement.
{"formula": "ZrFe4As2", "space_group": "P4_2/mnm", "property": "orbital make-up of the electronic states", "method": {"name": "r²SCAN, with Löwdin's projections of the states", "program": "our DFT code", "known_error": "In our tests on 61 crystals, our DFT code and VASP agreed within 0.05 eV on a centre and 1 point on a share nine times in ten, but another choice of orbitals often changes a share by 10 to 60% of itself, and typically moves a centre by 0.1 eV, or by 0.3 for an early metal's d and 0.7 for a metal's p."}, "notes": ["Our DFT code projects the states on free atoms' orbitals, made orthogonal by Löwdin's method, and our own script averages over energy, so counts and shares are approximate.", "A shell's centre is the mean energy of the middle 80% of its filled states, over all its element's atoms, and its marks are the means around their 10% and 90% points. Its count includes its share of the bonds, so a formally empty shell has one too.", "Energies are from the Fermi level, and states are counted down to −12 eV, or −17 for Zr 4d, As 4s and As 4p. A shell may have gaps between its marks, so its centre is a mean and needn't be a level. Weight in a distant band can pull a mark far out, and the centre too.", "Densities of states are of both spins, and are converged to about 5%, except beside narrow peaks and in dips. Those at the Fermi level are averaged over about 0.1 eV, so beside a steep edge they take in its tail.", "The rest of the states lies in shells that aren't named, such as most elements' outer s, or in no orbital, as between the atoms. Most metals' empty p shells aren't projected on, so their neighbours' counts and shares take in part of that weight.", "The remaining notes are on the crystal's structure and ground state.", "r²SCAN puts the magnetic metals Cr, Fe and Co too low in energy beside many of their compounds, so one that has been made can seem unstable, most of all where that element is among its competing phases.", "r²SCAN can give a metal moments that are too large, or that the real one lacks, and can choose the wrong order."], "structure": {"cell": {"a": 7.187, "c": 3.824}, "sites": [["Zr", "2a", 0, 0, 0], ["Fe", "8i", 0.1499, 0.5935, 0], ["As", "4f", 0.2906, 0.2906, 0]], "relaxed_in": "r²SCAN", "starting_structure": "a calculated one, made by putting other elements into a structure from the Materials Project or the Crystallography Open Database and relaxing it with the learned potential PET-OMat"}, "values": {"filled_shells": {"Zr 4d": {"electrons_per_atom": 3.3, "centre_eV": -2.81, "lower_mark_eV": -7.6, "upper_mark_eV": -0.6}, "Fe 3d": {"electrons_per_atom": 6.8, "centre_eV": -2.78, "lower_mark_eV": -5.0, "upper_mark_eV": -0.9}, "As 4s": {"electrons_per_atom": 1.6, "centre_eV": -12.86, "lower_mark_eV": -13.5, "upper_mark_eV": -8.9}, "As 4p": {"electrons_per_atom": 3.9, "centre_eV": -5.09, "lower_mark_eV": -7.0, "upper_mark_eV": -1.8}}, "states_at_the_fermi_level_per_eV_per_atom": 0.57, "mean_states_per_eV_per_atom_in_ranges_from_the_fermi_level": {"−1.5 to 0 eV": 0.73, "−0.3 to 0 eV": 0.47, "0 to 0.3 eV": 0.72, "0 to 1.5 eV": 0.74}, "shares_at_the_fermi_level_percent": {"Fe 3d": 73, "Zr 4d": 14, "As 4p": 6, "As 4s": 1, "the rest": 7}, "states_at_the_fermi_level_per_eV_per_atom_of_its_element": {"Zr 4d": 0.55, "Fe 3d": 0.73, "As 4s": 0.017, "As 4p": 0.11}}, "ground_state": {"method": "r²SCAN", "program": "our DFT code", "energy_above_hull_meV_per_atom": 71, "magnetic_order": "ferromagnetic"}, "notes_on_the_results": {"notes": ["Within 1.5 eV of the Fermi level the density of states, per eV and atom and averaged over about 0.1 eV, is highest (1.36) at the upper end of that range. Within 1.5 eV of the Fermi level it is lowest (0.45) at −0.15 eV."]}, "run_times": {"this_property": ["Our DFT code, r²SCAN single point with density of states (14 atoms, 225 k-points, 1,377-point k-mesh for the density of states, spin-polarised): 60 s on 16 vCPUs (Intel Xeon)."]}}